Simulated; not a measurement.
{"formula": "Zn4V2O9", "space_group": "P2_1", "property": "surface energy and band edges", "of": {"face": "(0 0 1)", "termination": "2 O (out of 3 O), with O at 0.65 Å, V at 0.87 Å, half a plane of V at 1.19 Å, O at 1.57 Å, ZnO at 1.90 Å, O (out of 3 O) at 2.21 Å and 2 O at 2.55 Å beneath it as cut"}, "method": {"name": "r²SCAN on a slab, with HSE06 for the band edges that are marked so", "program": "dft", "known_error": "In our tests on ten faces, ionisation energies were on average 0.4 eV off in HSE06 and 0.8 in r²SCAN, and up to 1.1 and 1.7 too low (MgO), and seven faces' affinities 0.3 and 0.4 eV off on average, and up to 0.9 and 1.2; the surface energy is untested."}, "notes": ["The band edges are the crystal's own, and leave out the face's states in the gap.", "The cut isn't flat, but goes round some atoms.", "The cut breaks 10.2 Zn–O (1.97 to 2.09 Å) and 2.5 V–O (1.72 Å) bonds per nm², besides 2.5 Zn–O (2.47 Å) contacts, for the two new faces together.", "The slab is bare and stoichiometric. A learned potential (PET-OMat) chose its cut and starting positions, from which r²SCAN relaxed it, with its middle held. A reconstruction may have been missed.", "The remaining notes are on the crystal's structure and ground state.", "In our tests on thirteen oxides of pentavalent V, the gap in r²SCAN was from 13% narrower than the measured one to 30% wider, and more often wider."], "values": {"surface_energy_J_per_m2": 0.96, "ionisation_energy_eV": 9.04, "electron_affinity_eV": 6.32, "ionisation_energy_hse06_eV": 9.9, "electron_affinity_hse06_eV": 5.91, "gap_at_face_eV": 2.19, "filled_surface_states_above_valence_top_eV": 0.53, "tensile_surface_stress_averaged_over_directions_N_per_m": 0.8, "outer_atoms_move_out_from_slab_middle_A": {"O": 0.09}}, "structure": {"cell": {"a": 9.668, "b": 8.135, "c": 10.326, "beta": 117.27}, "sites": [["Zn", "2a", 0.0635, 0, 0.2366], ["Zn", "2a", 0.0664, 0.3882, 0.2273], ["Zn", "2a", 0.1936, 0.7517, 0.0823], ["Zn", "2a", 0.2518, 0.0068, 0.7402], ["Zn", "2a", 0.2607, 0.3816, 0.7376], ["Zn", "2a", 0.285, 0.7031, 0.3885], ["Zn", "2a", 0.3976, 0.4536, 0.2069], ["Zn", "2a", 0.4403, 0.0301, 0.2824], ["V", "2a", 0.0425, 0.7037, 0.5565], ["V", "2a", 0.144, 0.1748, 0.0035], ["V", "2a", 0.3598, 0.1894, 0.5202], ["V", "2a", 0.4678, 0.6776, 0.9696], ["O", "2a", 0.0115, 0.1824, 0.0794], ["O", "2a", 0.0581, 0.878, 0.6616], ["O", "2a", 0.0796, 0.5307, 0.6683], ["O", "2a", 0.0716, 0.3144, 0.8707], ["O", "2a", 0.131, 0.1964, 0.6013], ["O", "2a", 0.1377, 0.9768, 0.9455], ["O", "2a", 0.1848, 0.718, 0.5096], ["O", "2a", 0.1863, 0.1892, 0.3658], ["O", "2a", 0.2214, 0.5411, 0.2342], ["O", "2a", 0.2591, 0.8911, 0.2555], ["O", "2a", 0.3205, 0.2277, 0.1486], ["O", "2a", 0.3456, 0.195, 0.8852], ["O", "2a", 0.3461, 0.6294, 0.0454], ["O", "2a", 0.3825, 0.3713, 0.6076], ["O", "2a", 0.3972, 0.0253, 0.6404], ["O", "2a", 0.4154, 0.8555, 0.878], ["O", "2a", 0.4482, 0.5263, 0.8454], ["O", "2a", 0.4987, 0.1765, 0.4597]], "relaxed_in": "r²SCAN", "starting_structure": "a measured one from the Crystallography Open Database", "slab": {"atoms": 180, "thickness_A": 27.5, "surface_cell": {"a": 8.13, "b": 9.67, "gamma": 90.0}}}, "ground_state": {"method": "r²SCAN", "program": "dft", "energy_above_hull_meV_per_atom": 8, "magnetic_order": "none"}, "notes_on_the_results": {"notes": ["Relaxing forms new V–O bonds of 1.80 Å in place of severed ones."]}, "run_times": {"this_property": ["The learned potential PET-OMat, first guess at the structure, which DFT may not use (60 atoms): 23 s on 4 vCPUs (AMD EPYC).", "The learned potential PET-OMat, screening and relaxations of candidate slabs, 7 runs: from 10 s (at most 128 atoms) to 15 min (at most 128 atoms, 9 faces) on 16 vCPUs, summing to 44 min.", "r²SCAN single point, 22 runs: from 21 s (60 atoms, 18 k-points) to 29 min (180 atoms, 42 k-points, cell with vacuum) on 16 vCPUs (AMD EPYC), summing to 2.9 h.", "r²SCAN single point, 2 runs (300 atoms, 25 k-points, cell with vacuum): 41 to 73 min each on 32 vCPUs (Intel Xeon).", "r²SCAN relaxation in a fixed cell, 2 runs (4 k-points, cell with vacuum): 2.2 min (120 atoms, 9 steps) and 2.9 min (180 atoms, 6 steps) on 16 vCPUs (AMD EPYC).", "r²SCAN single point with band energies, 3 runs: from 24 s (60 atoms, 18 k-points, bands at 1 k-point) to 6.4 min (180 atoms, 9 k-points, bands at 14 k-points, cell with vacuum) on 16 vCPUs (AMD EPYC), summing to 7.3 min.", "HSE06 single point with band energies (60 atoms, 20 k-points, bands at 2 k-points): 2.2 min on 32 vCPUs (Intel Xeon).", "HSE06 single point (120 atoms, 4 k-points, cell with vacuum): 2.7 h on 32 vCPUs (Intel Xeon).", "Together these used 208 vCPU-hours.", "These runs were for 7 cuts of its faces together."]}}